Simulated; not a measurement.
{"material": "LiZn", "structure_type": "space group Fd-3m", "space_group": "Fd-3m (227)", "method": "Plane-wave PAW DFT, on a perfect, fully ordered crystal. r²SCAN, PBEsol and RPBE each relaxed it at 0 K within its space group, and searched its primitive cell for a lower electronic or magnetic state. Each keeps its own lattice. The main method is r²SCAN, whose lattice and moments any further method takes, with no such search. Spin–orbit coupling is left out unless it's named. The linearised Boltzmann equation was solved with harmonic phonons and their couplings from density-functional perturbation theory. It leaves out thermal expansion, anharmonicity, defects, and scattering by other electrons or by spins. A mean resistivity is that of the mean conductivity. A mean free path is the Fermi surface's ρλ over the resistivity, unless it's weighted by the current.", "lab_check": "This method missed its lab check. At room temperature the main method differed from the measured phonon-limited resistivities of 10 compounds by a factor of 1.6 on average (7 too low). Studies of one compound can differ by 70%. It differed from 16 less certain values, most of which include defects' resistance, by a factor of 1.9 on average (15 too low).", "conventional_cell_by_method": {"r²SCAN": {"a_A": 6.0971}, "PBEsol": {"a_A": 6.0564}, "RPBE": {"a_A": 6.2665}}, "primitive_cell_in_r²SCAN": {"vectors_A": [[0.0, 3.0485, 3.0485], [3.0485, 0.0, 3.0485], [3.0485, 3.0485, 0.0]], "fractional_sites": [["Li", 0.75, 0.75, 0.75], ["Li", 0.5, 0.5, 0.5], ["Zn", 0.0, 0.0, 0.0], ["Zn", 0.25, 0.25, 0.25]]}, "by_method": {"r²SCAN": {"resistivity_uohm_cm": {"295 K": 7.27, "373 K": 9.46, "673 K": 17.7}, "at_295_K": {"mean_free_path_nm": 11.7, "current_weighted_mean_free_path_nm": 12.2}, "on_the_0_K_Fermi_surface": {"electron_phonon_coupling": 0.444, "transport_coupling": 0.435, "log_mean_phonon_meV": 16.8, "squared_plasma_energy_eV2": 65.1}}, "PBEsol": {"resistivity_uohm_cm": {"295 K": 7.07, "373 K": 9.21, "673 K": 17.2}, "at_295_K": {"mean_free_path_nm": 11.8, "current_weighted_mean_free_path_nm": 12.3}, "on_the_0_K_Fermi_surface": {"electron_phonon_coupling": 0.417, "transport_coupling": 0.41, "log_mean_phonon_meV": 17.0, "squared_plasma_energy_eV2": 62.9}}, "RPBE": {"resistivity_uohm_cm": {"295 K": 8.86, "373 K": 11.5, "673 K": 21.3}, "at_295_K": {"mean_free_path_nm": 10.2, "current_weighted_mean_free_path_nm": 10.6}, "on_the_0_K_Fermi_surface": {"electron_phonon_coupling": 0.469, "transport_coupling": 0.454, "log_mean_phonon_meV": 14.7, "squared_plasma_energy_eV2": 56.6}}}, "mean_resistivity_at_295_K": {"range_across_methods_as_percent_of_their_mean": 23.0, "over_copper's_in_the_same_functional": {"r²SCAN": 4.38, "PBEsol": 4.36, "RPBE": 4.75}}, "convergence_in_r²SCAN_at_295_K": {"meshes": {"electrons": [16, 16, 16], "phonons": [4, 4, 4], "scattering": [16, 16, 16]}, "compared_with": "only a scattering mesh of half the divisions", "largest_change_of_the_resistivity_along_an_axis_percent": 0.3}, "run_times": ["r²SCAN relaxation of the crystal, with a search for lower electronic states, in the DFT code (4 atoms): 20 s on 32 vCPUs (Intel Xeon).", "PBEsol relaxation of the crystal, with a search for lower electronic states, in the DFT code (4 atoms): 13 s on 32 vCPUs (Intel Xeon).", "RPBE relaxation of the crystal, with a search for lower electronic states, in the DFT code (4 atoms): 19 s on 32 vCPUs (AMD EPYC 9755).", "r²SCAN phonons and phonon-limited resistivity, in the DFT code, 2 runs (4 atoms): 32 to 35 s each on one H100.", "PBEsol phonons and phonon-limited resistivity, in the DFT code (4 atoms): 269 s on 32 vCPUs (Intel Xeon).", "RPBE phonons and phonon-limited resistivity, in the DFT code, 2 runs (4 atoms): 40 to 41 s each on one H100.", "PBEsol phonons and phonon-limited resistivity, in the DFT code (4 atoms): 52 s on one H100."]}